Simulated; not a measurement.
{"formula": "Ti2Pd9Te", "space_group": "P4/mmm", "property": "plasma frequency and Fermi velocity", "method": {"name": "r²SCAN", "program": "The DFT code and BoltzTraP2 26.3.1", "known_error": "In our tests on 28 metals, its plasma frequencies missed the measured ones by 13% in the median and were mostly too high, most of all in the magnets Fe and FeSn, at 1.7 and 2.6 times the measured."}, "notes": ["BoltzTraP2 interpolated the bands from 300 irreducible k-points. The sums over the Fermi surface are at 300 K, without spin–orbit coupling. The plasma frequency is Drude's, unscreened. All electrons are taken to have one mean free path λ, which isn't calculated. Correlations that make electrons heavier are left out."], "structure": {"cell": {"a": 3.935, "c": 12.01}, "sites": [["Ti", "2g", 0, 0, 0.3368], ["Pd", "1c", 0.5, 0.5, 0], ["Pd", "2e", 0, 0.5, 0.5], ["Pd", "2h", 0.5, 0.5, 0.3414], ["Pd", "4i", 0, 0.5, 0.1844], ["Te", "1a", 0, 0, 0]], "relaxed_in": "r²SCAN", "starting_structure": "a calculated one from the Alexandria database"}, "values": {"plasma_frequency_eV": 3.07, "rms_fermi_velocity_1e5_m_per_s": 3.21, "resistivity_times_mean_free_path_1e-16_ohm_m2": 19.9, "lowest_plasma_frequency_eV": 2.02, "highest_plasma_frequency_eV": 3.47, "resistivity_times_mean_free_path_along_best_axis_1e-16_ohm_m2": 15.8, "resistivity_times_mean_free_path_along_worst_axis_1e-16_ohm_m2": 41.1}, "ground_state": {"method": "r²SCAN", "program": "dft", "energy_above_hull_meV_per_atom": 31, "magnetic_order": "none"}, "notes_on_the_results": {"notes": ["The plasma frequency is 3.47 eV in the ab plane and 2.02 along c, with a root mean square of 3.07. On their own k-mesh, these sums have 0.54 states per eV and atom at the Fermi level.", "The resistivity times λ is 15.8 × 10⁻¹⁶ Ω m² in the ab plane and 41.1 along c, with a harmonic mean of 19.9."]}, "run_times": {"this_property": ["r²SCAN single point with band energies (12 atoms, 256 k-points, bands at 56 k-points): 38 s on 4 vCPUs (Intel Xeon).", "r²SCAN single point with band energies, 4 runs (12 atoms, 256 k-points): from 14 s (bands at 300 k-points) to 44 s (bands at 320 k-points) on 16 vCPUs, summing to 91 s.", "BoltzTraP2, band interpolation and Boltzmann transport, 3 runs (12 atoms, 7 bands): from 2 s (56 irreducible k-points) to 4 s (300 irreducible k-points) on 4 vCPUs (Intel Xeon), summing to 9 s.", "Together these used 27 vCPU-minutes."]}}